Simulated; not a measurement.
{"title": "The residual resistivity of RhAl (CsCl type) with W on sites of Rh, 2.8 for each 100 of all its sites, which is 6% of its Rh sites", "composition, at.%": {"Rh": 47.2, "Al": 50.0, "W": 2.8}, "the perfect crystal": "RhAl (CsCl type), Pm-3m (221)", "series": ["The residual resistivity of RhAl (CsCl type) with W on sites of Rh", "The residual resistivity of RhAl (CsCl type) with defects, about 3 for each 100 of all the crystal's sites", "The residual resistivity of aluminides with W on sites of the other element, about 3 for each 100 of all the crystal's sites"], "method": "The Kubo–Greenwood formula, summed by our own script on the levels and velocities of plane-wave PAW DFT in VASP 6.6.1, in r²SCAN, PBEsol and LDA, all on structures that PBEsol relaxed at 400 eV on 2×2×2 k-points. Each method has one self-consistent run on each cell, on 8 other inequivalent k-points, at 400 eV, with a Gaussian smearing of 0.1 eV and the PBE PAW datasets Al, Rh and W. The runs have no spin, and no moments were tried. A periodic cell conducts perfectly by itself, so each one's conductivity, as a mean over directions, was summed with an added scattering rate η of 0.1 to 0.5 eV (a Lorentzian's half width), and fitted to 1/(ρ + aη) + cη. The result is the cells' mean ρ, and the extrapolation is our own. The atoms are at rest, so it leaves out phonons, as well as grain boundaries, surfaces, spin–orbit coupling and localisation beyond the cell.", "structures found by": "Three supercells of different shapes each had 106 Rh and 106 Al sites. In each, 6 random Rh atoms were replaced by W. Each cell was shaken and relaxed on the learned potential PET-MAD, and PBEsol then relaxed its atoms and its cell. The disorder is frozen in, and wasn't annealed. We didn't calculate whether the crystal would hold so much, or would hold it in this form, so a real film may instead have other defects, clusters or a second phase.", "our tests": "We compared about 680 of our results with about 3 defects for each 100 sites, in PBEsol, with the dilute limit by another method and program, which they needn't match exactly. In hosts with ample carriers, about 530 defects with no spin gave a median of 0.99 times that limit, with four fifths between 0.78 and 1.22 times, and all between 0.3 and 2.5. Another 70 weak scatterers, whose limit is under 5 µΩ·cm, gave 0.8 to 2.3 times, and 34 that were run with spin 0.2 to 1.9. In semimetals and other hosts with few carriers, 46 gave 0.1 to 3.3 times. That leaves out the cases that we call unresolved and ten whose guests lay in another place, and no larger amount was compared. The functionals share these errors, so their spread is no bound on them.", "lab check": "This method narrowly passed its lab check on crystals. r²SCAN (or PBEsol, for three with moments) was off by a factor of 1.32 on average, where our limit for passing is 1.35, against the measured residual resistivities of 21 crystals with 2 to 26% of vacancies or solutes. It gave 0.6 to 1.3 times the measured value, but 3.5 times for one nitride whose perfect crystal is unstable. It put in the right order all ten pairs that differ only in amount, and whose measured values differ by over 20%. None had interstitials or exchanged atoms, and none was of NiAl, TiN, Ru, Mo, Rh or Ir.", "doubts": ["Some of these results are doubtful; see the notes after them."], "results": {"r²SCAN": {"the residual resistivity, in µΩ·cm": 67.9, "the same from each cell alone, µΩ·cm": [64.8, 67.4, 71.5], "the same from η of 0.2 to 0.6 eV, µΩ·cm": 84.6, "the same for the perfect crystal, which should give zero, µΩ·cm": 0.7, "states at the Fermi level, per eV and atom": 0.22, "the perfect crystal's states there": 0.23}, "PBEsol": {"the residual resistivity, in µΩ·cm": 69.7, "the same from each cell alone, µΩ·cm": [68.8, 70.5, 69.7], "the same from η of 0.2 to 0.6 eV, µΩ·cm": 86.1, "the same for the perfect crystal, which should give zero, µΩ·cm": 0.7, "states at the Fermi level, per eV and atom": 0.23, "the perfect crystal's states there": 0.25}, "LDA": {"the residual resistivity, in µΩ·cm": 67.3, "the same from each cell alone, µΩ·cm": [66.5, 68.4, 67.0], "the same from η of 0.2 to 0.6 eV, µΩ·cm": 83.4, "the same for the perfect crystal, which should give zero, µΩ·cm": 0.7, "states at the Fermi level, per eV and atom": 0.23, "the perfect crystal's states there": 0.25}}, "the methods' range, as % of their mean": 4, "the resistivity over the number of defects for each 100 of all the sites, µΩ·cm": {"r²SCAN": 24, "PBEsol": 25, "LDA": 24}, "the relaxed cells, in PBEsol": {"density, g/cm³": 8.42, "the perfect crystal's density, g/cm³": 8.22, "swelling over the perfect crystal with as many sites, % by volume (unsure by 0.5 points or more)": 1.1, "the largest principal strain of any cell against the perfect crystal, at equal volumes, % (unsure by up to 2 points)": 0.3, "rms move of the atoms from their sites, Å": 0.04, "shortest and typical distance from an atom of the first element to the nearest of the second, Å": {"W–W": [2.5, 4.36], "W–Rh": [2.98, 3.0], "W–Al": [2.52, 2.58], "Rh–Rh": [2.92, 2.96], "Rh–Al": [2.47, 2.56], "Al–Al": [2.87, 2.97]}}, "the first cell": {"vectors, Å": [[0.0, -11.913, 5.967], [2.98, -5.959, -11.939], [14.911, 2.98, 2.987]], "atoms, Å": [["Al", 4.35, -10.46, -7.58], ["Al", 4.47, -16.37, -4.48], ["Al", 4.46, -13.38, -4.47], ["Al", 4.48, -13.39, -1.49], ["Al", 4.35, -10.43, -4.36], ["Al", 4.48, -10.43, -1.47], ["Al", 4.46, -10.42, 1.5], ["Al", 4.47, -10.42, 4.48], ["Al", 4.46, -7.44, -7.48], ["Al", 4.46, -7.46, -4.47], ["Al", 4.47, -7.45, -1.48], ["Al", 4.48, -7.45, 1.5], ["Al", 4.49, -7.43, 4.46], ["Al", 4.47, -4.48, -7.46], ["Al", 4.48, -4.48, -4.48], ["Al", 4.48, -4.47, -1.51], ["Al", 4.48, -4.46, 1.48], ["Al", 7.58, -10.42, -7.59], ["Al", 4.46, -13.41, 1.49], ["Al", 4.47, -1.49, -1.5], ["Al", 4.47, -1.49, 1.48], ["Al", 7.45, -16.38, -4.48], ["Al", 7.47, -13.38, -4.46], ["Al", 7.45, -13.39, -1.49], ["Al", 7.58, -10.42, -4.36], ["Al", 7.45, -10.43, -1.47], ["Al", 7.46, -10.42, 1.5], ["Al", 7.46, -10.42, 4.48], ["Al", 7.46, -7.48, -7.47], ["Al", 7.47, -7.47, -4.46], ["Al", 7.45, -7.45, -1.48], ["Al", 7.47, -7.45, 1.49], ["Al", 7.46, -7.44, 4.47], ["Al", 10.44, -13.4, -4.47], ["Al", 7.44, -4.47, -7.45], ["Al", 7.45, -4.48, -4.47], ["Al", 7.45, -4.47, -1.5], ["Al", 7.47, -4.47, 1.48], ["Al", 7.48, -4.46, 4.47], ["Al", 7.46, -13.41, 1.49], ["Al", 7.45, -1.49, -1.49], ["Al", 7.47, -1.47, 1.48], ["Al", 10.45, -7.45, -7.45], ["Al", 7.45, -10.42, 7.46], ["Al", 10.44, -13.41, -1.49], ["Al", 10.46, -10.42, -4.48], ["Al", 10.45, -10.43, -1.48], ["Al", 10.44, -10.43, 1.5], ["Al", 10.44, -10.43, 4.47], ["Al", 10.44, -7.44, -4.47], ["Al", 10.45, -7.44, -1.47], ["Al", 10.44, -7.44, 1.5], ["Al", 10.44, -7.45, 4.48], ["Al", 13.42, -13.41, -4.48], ["Al", 10.44, -4.46, -7.45], ["Al", 10.42, -4.47, -4.47], ["Al", 10.43, -4.46, -1.49], ["Al", 10.44, -4.46, 1.49], ["Al", 10.45, -4.47, 4.47], ["Al", 10.44, -1.49, -4.47], ["Al", 10.44, -1.49, -1.5], ["Al", 10.44, -1.48, 1.49], ["Al", 13.42, -7.44, -7.46], ["Al", 10.44, 1.49, 1.49], ["Al", 13.42, -13.41, -1.5], ["Al", 13.42, -10.43, -4.48], ["Al", 13.42, -10.43, -1.49], ["Al", 13.43, -10.42, 1.5], ["Al", 13.42, -10.42, 4.47], ["Al", 13.42, -7.44, -4.48], ["Al", 13.42, -7.45, -1.49], ["Al", 13.42, -7.44, 1.5], ["Al", 13.42, -7.45, 4.48], ["Al", 13.42, -7.45, 7.46], ["Al", 13.42, -4.47, -7.47], ["Al", 13.41, -4.47, -4.48], ["Al", 13.41, -4.47, -1.49], ["Al", 13.42, -4.46, 1.49], ["Al", 13.41, -4.48, 4.47], ["Al", 16.4, -10.43, -4.48], ["Al", 13.42, -1.49, -4.48], ["Al", 13.41, -1.49, -1.49], ["Al", 13.43, -1.49, 1.49], ["Al", 13.4, -1.49, 4.46], ["Al", 13.42, 1.49, 1.48], ["Al", 16.38, -4.45, -7.48], ["Al", 16.4, -13.4, -1.5], ["Al", 16.39, -10.43, -1.49], ["Al", 16.39, -10.43, 1.5], ["Al", 1.48, -13.4, 1.49], ["Al", 16.38, -7.44, -4.47], ["Al", 16.38, -7.44, -1.49], ["Al", 1.47, -10.42, -1.48], ["Al", 1.49, -10.43, 1.5], ["Al", 1.49, -10.42, 4.48], ["Al", 16.38, -4.46, -4.47], ["Al", 16.4, -4.48, -1.49], ["Al", 1.48, -7.44, -1.48], ["Al", 1.49, -7.45, 1.5], ["Al", 4.46, -13.39, -7.47], ["Al", 16.41, -1.49, -4.49], ["Al", 1.5, -4.47, -4.48], ["Al", 1.48, -4.47, -1.5], ["Al", 1.5, -4.47, 1.47], ["Al", 1.48, -1.49, -1.51], ["Al", 4.48, -7.44, -10.46], ["Rh", 14.87, -3.04, 5.94], ["Rh", 14.9, -8.92, 8.93], ["Rh", 2.98, -14.9, -5.97], ["Rh", 2.97, -14.87, -2.99], ["Rh", 2.94, -11.95, -5.96], ["Rh", 2.94, -11.92, -2.95], ["Rh", 2.96, -11.91, 0.0], ["Rh", 2.93, -11.92, 2.98], ["Rh", 2.96, -8.93, -5.93], ["Rh", 2.95, -8.93, -2.94], ["Rh", 2.98, -8.93, 0.01], ["Rh", 2.97, -8.93, 2.98], ["Rh", 2.98, -5.91, -8.98], ["Rh", 3.02, -5.94, -5.95], ["Rh", 2.99, -5.97, -2.97], ["Rh", 2.98, -5.96, 0.0], ["Rh", 3.0, -5.98, 2.95], ["Rh", 2.99, -2.96, -5.97], ["Rh", 2.97, -2.99, -3.0], ["Rh", 2.99, -2.98, -0.03], ["Rh", 2.96, 0.0, -0.01], ["Rh", 5.96, -14.87, -5.97], ["Rh", 5.95, -14.88, -2.99], ["Rh", 5.97, -11.92, -2.97], ["Rh", 5.96, -11.91, -0.04], ["Rh", 5.99, -8.93, -8.98], ["Rh", 5.96, -8.93, -2.95], ["Rh", 5.97, -8.93, 0.01], ["Rh", 5.97, -8.89, 2.98], ["Rh", 5.97, -8.91, 5.97], ["Rh", 5.93, -5.94, -8.96], ["Rh", 5.97, -6.0, -5.96], ["Rh", 5.97, -5.98, -2.98], ["Rh", 5.97, -5.96, 0.0], ["Rh", 6.01, -5.96, 2.95], ["Rh", 5.96, -2.99, -5.98], ["Rh", 5.96, -3.03, -2.99], ["Rh", 5.97, -3.0, -0.01], ["Rh", 6.02, -3.0, 2.95], ["Rh", 5.96, 0.0, 0.0], ["Rh", 8.95, -14.84, -2.98], ["Rh", 8.99, -11.92, -5.97], ["Rh", 8.99, -11.9, -2.95], ["Rh", 8.96, -11.91, 0.0], ["Rh", 8.99, -11.91, 2.98], ["Rh", 8.99, -8.93, -5.95], ["Rh", 8.98, -8.92, -2.94], ["Rh", 8.95, -8.94, 0.02], ["Rh", 8.97, -8.92, 2.99], ["Rh", 8.95, -8.93, 5.97], ["Rh", 8.95, -5.95, -5.91], ["Rh", 8.94, -5.97, -2.96], ["Rh", 8.95, -5.96, 0.01], ["Rh", 8.97, -5.96, 2.98], ["Rh", 8.94, -2.97, -5.95], ["Rh", 8.94, -2.99, -2.98], ["Rh", 8.95, -2.98, 0.0], ["Rh", 8.98, -2.98, 2.98], ["Rh", 8.98, 0.0, 0.0], ["Rh", 11.94, -14.88, -2.99], ["Rh", 11.95, -11.92, -5.97], ["Rh", 11.94, -11.91, -2.98], ["Rh", 11.94, -11.91, 0.0], ["Rh", 11.94, -11.9, 2.98], ["Rh", 11.94, -8.94, -5.97], ["Rh", 11.94, -8.94, -2.98], ["Rh", 11.93, -8.93, 0.01], ["Rh", 11.93, -8.93, 2.98], ["Rh", 11.92, -8.94, 5.96], ["Rh", 11.97, -5.95, -8.95], ["Rh", 11.92, -5.95, -5.95], ["Rh", 11.91, -5.97, -2.97], ["Rh", 11.93, -5.95, 0.01], ["Rh", 11.93, -5.95, 2.98], ["Rh", 11.93, -5.96, 5.97], ["Rh", 11.91, -2.98, -5.98], ["Rh", 11.88, -2.98, -2.99], ["Rh", 11.92, -2.98, 0.01], ["Rh", 11.94, -2.98, 2.99], ["Rh", 11.94, 0.0, -0.01], ["Rh", 11.94, 0.0, 2.96], ["Rh", 14.91, -14.89, -3.01], ["Rh", 14.91, -11.92, -2.99], ["Rh", 14.91, -11.9, -0.01], ["Rh", 14.91, -11.86, 2.98], ["Rh", 14.89, -8.96, -5.97], ["Rh", 14.9, -8.96, -2.98], ["Rh", 14.9, -8.93, 0.0], ["Rh", 14.9, -8.92, 2.98], ["Rh", 14.89, -8.93, 5.96], ["Rh", 14.85, -5.97, -5.99], ["Rh", 14.88, -6.01, -2.97], ["Rh", 14.9, -5.96, 0.02], ["Rh", 14.91, -5.96, 3.0], ["Rh", 14.9, -5.97, 5.97], ["Rh", 14.89, -2.96, -6.03], ["Rh", 14.91, -2.98, 0.04], ["Rh", 14.91, -2.99, 2.99], ["Rh", 14.91, 0.01, -0.02], ["Rh", 14.91, 0.0, 2.93], ["W", 2.94, -8.92, -8.99], ["W", 5.97, -11.68, -5.97], ["W", 5.96, -11.91, 2.97], ["W", 5.97, -9.18, -5.97], ["W", 8.95, -5.95, -8.94], ["W", 14.9, -2.97, -2.98]]}, "notes_on_the_results": {"doubts": ["In r²SCAN, PBEsol and LDA a higher range of η moves the value by over 20%."]}, "run_times": ["relaxations with the learned potential PET-MAD, and not DFT, 4 runs (212 atoms): 36 to 44 s each on 4 vCPUs (AMD EPYC).", "PBEsol relaxation, in VASP, 4 runs (212 atoms): 643 to 1,920 s each on 32 vCPUs (AMD EPYC).", "r²SCAN single point with optical matrix elements, in VASP, 6 runs (212 atoms): 1,139 to 3,706 s each on 32 vCPUs (AMD EPYC, Intel Xeon).", "PBEsol single point with optical matrix elements, in VASP, 6 runs (212 atoms): 793 to 2,042 s each on 32 vCPUs (AMD EPYC, Intel Xeon).", "LDA single point with optical matrix elements, in VASP, 6 runs (212 atoms): 850 to 2,019 s each on 32 vCPUs (AMD EPYC, Intel Xeon)."]}